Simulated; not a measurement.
{"formula": "K2TbNpO6", "space_group": "Fm-3m", "property": "refractive index and optical absorption", "method": {"name": "r²SCAN by independent particles, moved to HSE06's gap, without excitons, local fields, phonons or spin–orbit coupling", "program": "our DFT code", "known_error": "We have no test with 4f electrons held in the core, and in our tests on 54 other crystals with direct gaps over 1.2 eV, it missed the refractive index measured below the gap by 3% on average."}, "notes": ["The onsets share the error of HSE06's gap. In our three tests on gaps that end in an empty f level, HSE06 without spin–orbit coupling lay 0 to 1.1 eV above the measured optical gap.", "Coordinates of k are in the reciprocal axes of the conventional cell.", "The remaining notes are on the crystal's structure and ground state.", "Tb is calculated as trivalent, with its 4f electrons held in the core, so their moment and levels are left out. Its PAW file is pslibrary's, regenerated with an added f projector that was set by agreement with VASP.", "With spin–orbit coupling a gap in r²SCAN is usually too narrow, so it needn't be nearer the real one than the gap without.", "The ground state's values with spin–orbit coupling are our DFT code's without it, plus the changes that VASP finds in r²SCAN, since our DFT code can't add it with our PAW files that hold 4f electrons in the core."], "caution": "Some of these results are doubtful; see the notes after them.", "values": {"refractive_index_at_long_wavelengths": 2.01, "electronic_permittivity": 4.05, "refractive_index_at_589_nm": 2.09, "abbe_number": 18, "onset_of_direct_absorption_at_1_per_μm_eV": 3.95, "onset_above_band_gap_eV": 0.84, "onset_of_direct_absorption_at_10_per_μm_eV": 4.03, "direct_absorption_at_589_nm_per_μm": 0, "efficiency_of_an_ideal_solar_cell_0.5_μm_thick_by_direct_absorption_percent": 0.2}, "structure": {"cell": {"a": 8.546}, "sites": [["K", "8c", 0.25, 0.25, 0.25], ["Tb", "4a", 0, 0, 0], ["Np", "4b", 0.5, 0.5, 0.5], ["O", "24e", 0.2643, 0, 0]], "relaxed_in": "r²SCAN", "starting_structure": "a calculated one from the Alexandria database"}, "ground_state": {"method": "r²SCAN", "program": "our DFT code", "energy_above_hull_meV_per_atom": 14, "magnetic_order_without_4f_moments": "none"}, "notes_on_the_results": {"notes": ["Every transition is moved up by 1.69 eV, which makes the least direct gap 3.12 eV, as in HSE06. That is also its band gap, to within 0.02 eV.", "The transition across r²SCAN's least direct gap, at a point near k = (0.51, 0.51, 0), is forbidden or nearly so: its Kane energy 2|p|²/m is under 0.01 eV. No transition at that point up to 3.0 eV higher has a mean Kane energy of 1 eV.", "Direct absorption that is under 1 per μm, but can still matter in a thick piece, begins at the least direct gap of 3.12 eV.", "Up to 10 eV, the mean ε₂, smoothed by 0.1 eV, has 5 peaks, of which the lowest in energy and the most prominent are 5.3 at 4.4 eV, 5.6 at 5.9 eV, 5.9 at 7.2 eV and 4.4 at 9.5 eV.", "Sunlight (AM1.5G) offers 1.3 mA/cm² above the band gap of 3.11 eV, of which a film 500 nm thick on a mirror, with no reflection at its front, absorbs 0.1. With only the radiative loss of a perfect absorber with that gap, a film's efficiency would be 0.2%. That is as uncertain as the absorption near the edge.", "The shift exceeds the gap that it corrects, so the strength of the absorption near the edge is uncertain. With an empty 5f shell, the real absorption can begin far under HSE06's gap. UO₃'s begins about 1 eV under it (Wei et al., Chem. Sci. 16, 6744, 2025), and uranyl salts absorb from 2.5 eV (Skrodzki et al., Sci. Rep. 8, 11629, 2018), though our HSE06 gives UO₂F₂ a gap of 5.0 eV. If p, d or f levels of Np form a band edge, spin–orbit coupling mixes them, which can brighten a weak or forbidden transition, though not one that parity forbids. The 4f electrons of Tb are held in the core, so every transition from or to them is missing, and the real crystal can absorb light below these onsets. r²SCAN misplaces the f levels of Np, so the transitions from or to them are unreliable.", "Spin–orbit coupling, which is left out, narrows the least direct gap by an estimated 0.36 eV, and may move the onsets by as much. A solar cell's efficiency could be far from this one.", "The remaining notes are on the crystal's structure and ground state.", "Tb's filled 4f level can really lie above the anions' bands, and narrow the gap greatly. Tb is really tetravalent in oxides such as Na₂TbO₃, but is held trivalent here. By this crystal's formula, its anions need more than three electrons from each Tb, so it may really hold Tb⁴⁺, with another gap, a smaller volume and a lower energy.", "The ground state's band edges weren't searched for again with spin–orbit coupling, so its gap with that may be too wide."]}, "run_times": {"this_property": ["Our DFT code, HSE06 single point with band energies (10 atoms, 5×5×5 k-mesh, bands at 4 k-points): 70 s on 16 vCPUs (Intel Xeon).", "Our DFT code, r²SCAN single point with independent-particle optics, 2 runs (10 atoms, 5×5×5 k-mesh): 7 s (1 k-point for the optics, 31 empty bands) and 97 s (50 empty bands, k·p interpolation between the k-points) on 4 vCPUs (Intel Xeon).", "Together these used 26 vCPU-minutes."]}}